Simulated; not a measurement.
{"material": "amorphous SiO₂/largely crystalline HfO₂ with an oxide layer of 75% Ti and 25% In", "family": "dipole layers between amorphous silica and largely crystalline hafnia", "design": {"dopant": "In", "codopant": "Ti", "share": 75}, "added_cations_1e14_per_cm2": {"In": 1.81, "Ti": 5.44}, "method": "Learned potentials made this structure. NEP89 quenched the two films, and PET-MAD relaxed them, and then, with every mass set to 25 u, melted the middle of the stack at 5000 K, held it at 3200 K for 4.5 ps, cooled it to 1400 K in 9 ps and then to 100 K, and relaxed it. r²SCAN at 500 eV (PAW, Γ point, dipole correction) then relaxed it for up to 12 steps, towards 0.12 eV/Å. Atoms tagged 0 stayed where the potentials put them, and those tagged 2 moved as one body. The undoped stacks' and crystalline oxides' values were calculated beforehand in the DFT code, with the same PAW files. A threshold shift is the vacuum step of a blank, which is the same stack with a layer of HfO₂, less this stack's.", "check_against_measurements": "This method missed its check: for six elements, differences between mean shifts were 0.32 V off, where 0.25 was allowed and predicting no change gives 0.44. That supports a large change's direction, and not its size. The other quantities are unchecked. No measured shift was compared for In. Measured with Ti alone, in other stacks: about +0.25 V for 1 nm of its oxide (Maeng et al., Applied Physics Letters 96, 082905, 2010).", "limits": "There is no silicon channel, gate metal or fixed charge, and the layer was put at the interface by hand. The potentials have no explicit long-range electrostatics. PET-MAD's energies favour large dipoles more than r²SCAN's do, so it probably exaggerates differences between layers. The slab's free faces can set its gap. The melt's height is fixed by an assumed volume for each oxide, which the added thickness mostly repeats.", "note": "This is one small glass. Its step scatters from glass to glass by 0.6 to 1.2 V, depending on the layer, so only the mean of many is a prediction. A state's shares are as the DFT code divides it among the atoms, and another division would give other shares.", "zero_of_the_shifts": "The blank only adds HfO₂ to HfO₂, which should shift nothing, yet its vacuum step lies 0.26 ± 0.05 V from that of the stack with no layer, for an unknown cause. So the zero of these shifts is unsure by about that much, and those from the blank were mostly more negative than the measured ones. This layer's mean shift is negative from the blank and positive from the stack with no layer, so the calculation doesn't show which way it moves a threshold.", "threshold_shift_of_all_cells_V": {"mean": -0.133, "standard_error": 0.06, "cells": 127, "mean_from_the_stack_with_no_layer": 0.128}, "r2SCAN": {"vacuum_step_hafnia_less_silica_eV": -1.781, "slab_gap_eV": 3.393, "highest_filled_state_shares": {"O": 0.93, "Si": 0.0, "Hf": 0.06, "In": 0.0, "Ti": 0.01}, "lowest_empty_state_shares": {"O": 0.2, "Si": 0.0, "Hf": 0.04, "In": 0.01, "Ti": 0.75}, "threshold_shift_V": 0.366, "largest_force_left_eV_per_angstrom": 0.114, "dopants": {"In": {"effective_coordination_number": 4.9, "oxygen_bond_angstrom": 2.137, "share_of_its_oxygens_on_Si": 0.1, "share_of_its_oxygens_on_Hf": 0.9}, "Ti": {"effective_coordination_number": 4.43, "oxygen_bond_angstrom": 1.873, "share_of_its_oxygens_on_Si": 0.36, "share_of_its_oxygens_on_Hf": 0.5}}, "Si_O_Si_bridges": 43, "oxygens_on_one_Si": 10, "O_O_bonds": 0}, "structure_from_the_learned_potentials": {"cell_angstrom": [10.5, 10.5, 29.0], "elements": "O O O O O Si Si O Si Si Si O Si Si O O O Si O Si Si O O Si Si Si O O O O O Si O O O O O O O O Si O O O Si O O O O O O O O Si O O O Si Si O Si Si Si O Si O Si O O O O O Hf O O O Hf O Hf O O O O O O O Hf O O O Hf Hf O O O O Hf O O O O O O Hf Hf O Hf O Hf O O Hf O O Hf Hf O O Hf O Hf O Hf O Hf O Hf O O Hf O Hf O O Hf O O O O O O O Hf Hf O O In O Ti O O Ti O Ti In O O O O Ti O O Ti O O O Ti", "tags": "10101100000011110010110100110001001100111010000101011100101101001011011021122222121211221221222121211111111222211122211221121112221212122121121111111111111111111111111", "positions_angstrom": [[2.495, 5.405, 10.318], [6.463, 9.793, 5.339], [6.576, 4.928, 16.546], [7.145, 3.904, 5.72], [4.694, 5.597, 11.943], [9.275, 0.817, 9.059], [5.062, 9.721, 6.177], [4.737, 3.018, 6.263], [2.286, 0.317, 6.257], [1.471, 7.931, 7.526], [6.609, 5.971, 8.612], [3.157, 4.156, 7.993], [0.204, 2.451, 13.362], [8.822, 4.593, 11.948], [1.188, 8.215, 9.11], [0.75, 3.539, 14.505], [5.326, 6.929, 8.238], [5.747, 4.28, 6.455], [0.225, 8.206, 11.595], [3.699, 2.698, 7.453], [0.57, 9.127, 10.293], [5.212, 3.376, 10.773], [3.79, 0.089, 5.621], [5.909, 4.762, 11.283], [8.681, 3.822, 6.288], [6.807, 9.943, 8.606], [9.774, 9.981, 9.827], [2.831, 7.477, 11.636], [4.597, 8.189, 6.067], [6.177, 4.528, 8.006], [0.676, 4.201, 8.632], [4.09, 2.341, 10.221], [8.748, 3.639, 7.908], [8.982, 10.395, 5.4], [9.288, 6.018, 12.556], [6.613, 5.764, 10.194], [1.889, 9.407, 6.968], [8.011, 6.479, 7.892], [9.789, 2.158, 9.807], [7.658, 0.822, 8.923], [2.165, 4.233, 9.278], [4.516, 2.015, 8.672], [9.776, 10.125, 16.502], [9.978, 0.842, 7.616], [9.97, 1.032, 6.0], [5.452, 10.163, 7.716], [8.366, 7.775, 5.577], [1.437, 2.017, 12.38], [2.732, 6.909, 7.274], [6.582, 0.69, 12.385], [0.962, 0.732, 5.393], [1.67, 10.216, 10.857], [3.812, 1.173, 11.337], [1.985, 4.676, 14.543], [9.45, 2.54, 5.641], [2.49, 1.681, 7.13], [8.159, 8.978, 12.241], [7.912, 9.303, 5.918], [6.676, 9.648, 11.823], [6.508, 9.428, 10.154], [9.066, 6.73, 6.632], [3.103, 5.896, 11.761], [4.341, 6.862, 6.928], [4.889, 5.607, 6.023], [2.346, 0.743, 11.944], [9.337, 5.275, 5.95], [9.733, 3.661, 9.186], [0.147, 8.709, 14.012], [0.046, 7.358, 6.962], [2.553, 2.892, 10.102], [9.194, 4.613, 10.361], [7.828, 9.237, 7.552], [9.65, 9.409, 22.121], [6.96, 5.976, 19.187], [4.113, 7.711, 17.939], [0.263, 0.659, 21.841], [6.982, 7.658, 23.212], [5.83, 2.409, 23.651], [4.391, 2.407, 22.132], [3.022, 9.4, 23.594], [3.007, 3.754, 15.439], [0.578, 5.909, 23.657], [5.425, 3.56, 14.188], [5.831, 5.912, 23.651], [1.436, 4.094, 18.156], [4.399, 6.094, 15.676], [6.982, 4.159, 23.217], [3.021, 5.904, 23.605], [9.176, 7.377, 17.768], [0.264, 4.157, 21.844], [9.647, 2.409, 22.124], [3.061, 0.583, 19.396], [2.985, 0.657, 21.646], [5.51, 4.157, 21.835], [3.022, 2.399, 23.61], [1.56, 7.366, 17.781], [9.649, 5.909, 22.12], [1.463, 1.356, 18.307], [0.578, 2.406, 23.661], [1.798, 5.925, 19.81], [5.684, 8.728, 12.722], [9.657, 6.043, 19.981], [6.485, 7.504, 16.894], [0.271, 5.891, 18.279], [8.145, 6.249, 16.35], [1.918, 9.319, 15.961], [8.123, 1.005, 16.666], [5.512, 7.655, 21.826], [4.393, 5.905, 22.131], [2.988, 7.645, 21.645], [8.269, 2.413, 23.589], [2.814, 7.431, 16.093], [9.686, 2.298, 16.585], [6.969, 9.87, 16.057], [1.73, 7.654, 23.23], [1.729, 4.154, 23.237], [8.238, 4.159, 21.632], [3.815, 2.406, 19.946], [8.21, 7.408, 19.528], [8.238, 0.663, 21.632], [6.979, 0.66, 23.214], [4.662, 0.988, 14.721], [1.013, 2.71, 16.717], [8.269, 9.41, 23.582], [5.617, 9.387, 17.521], [2.7, 7.679, 14.107], [7.571, 0.17, 19.729], [2.986, 4.147, 21.653], [0.579, 9.407, 23.658], [4.395, 9.405, 22.123], [7.33, 1.868, 15.066], [1.731, 0.655, 23.232], [10.184, 1.073, 14.033], [0.266, 7.66, 21.836], [3.06, 4.306, 19.433], [5.83, 9.409, 23.644], [8.27, 5.913, 23.584], [9.242, 9.35, 19.986], [8.24, 7.657, 21.629], [6.528, 0.77, 18.117], [4.29, 5.939, 19.91], [5.508, 0.659, 21.83], [5.424, 6.047, 18.017], [2.779, 7.699, 19.514], [2.364, 5.102, 13.011], [8.127, 7.317, 14.592], [6.257, 8.43, 14.654], [1.69, 9.465, 19.534], [0.467, 10.236, 15.113], [4.289, 4.356, 17.781], [9.656, 5.07, 16.806], [9.278, 7.816, 12.998], [6.775, 8.921, 19.209], [4.829, 4.357, 15.726], [0.094, 10.19, 18.482], [4.447, 8.951, 15.703], [4.192, 9.461, 19.986], [9.563, 3.303, 12.599], [7.21, 4.36, 12.178], [3.394, 0.12, 15.698], [1.571, 5.884, 15.516], [8.955, 1.044, 18.703], [6.04, 1.827, 13.87], [3.928, 0.243, 17.503], [1.811, 1.184, 15.596], [2.483, 10.261, 13.256], [1.906, 8.488, 12.846]]}, "structure_after_r2SCAN": {"cell_angstrom": [10.5, 10.5, 29.0], "elements": "O O O O O Si Si O Si Si Si O Si Si O O O Si O Si Si O O Si Si Si O O O O O Si O O O O O O O O Si O O O Si O O O O O O O O Si O O O Si Si O Si Si Si O Si O Si O O O O O Hf O O O Hf O Hf O O O O O O O Hf O O O Hf Hf O O O O Hf O O O O O O Hf Hf O Hf O Hf O O Hf O O Hf Hf O O Hf O Hf O Hf O Hf O Hf O O Hf O Hf O O Hf O O O O O O O Hf Hf O O In O Ti O O Ti O Ti In O O O O Ti O O Ti O O O Ti", "tags": "10101100000011110010110100110001001100111010000101011100101101001011011021122222121211221221222121211111111222211122211221121112221212122121121111111111111111111111111", "positions_angstrom": [[2.506, 5.462, 10.229], [6.463, 9.793, 5.339], [6.602, 4.844, 16.124], [7.145, 3.904, 5.72], [4.695, 5.604, 11.903], [9.271, 0.827, 9.057], [5.062, 9.721, 6.177], [4.737, 3.018, 6.263], [2.286, 0.317, 6.257], [1.471, 7.931, 7.526], [6.609, 5.971, 8.612], [3.157, 4.156, 7.993], [0.204, 2.421, 13.225], [8.858, 4.588, 11.894], [1.203, 8.223, 9.09], [0.749, 3.535, 14.34], [5.326, 6.929, 8.238], [5.747, 4.28, 6.455], [0.265, 8.134, 11.499], [3.699, 2.698, 7.453], [0.565, 9.118, 10.253], [5.27, 3.369, 10.765], [3.79, 0.089, 5.621], [5.931, 4.771, 11.283], [8.681, 3.822, 6.288], [6.807, 9.943, 8.606], [9.786, 9.996, 9.826], [2.918, 7.534, 11.478], [4.597, 8.189, 6.067], [6.177, 4.528, 8.006], [0.676, 4.201, 8.632], [4.121, 2.365, 10.214], [8.748, 3.639, 7.908], [8.982, 10.395, 5.4], [9.449, 5.944, 12.522], [6.619, 5.775, 10.19], [1.889, 9.407, 6.968], [8.011, 6.479, 7.892], [9.799, 2.164, 9.798], [7.653, 0.821, 8.941], [2.166, 4.244, 9.261], [4.516, 2.015, 8.672], [9.773, 10.052, 16.26], [9.978, 0.842, 7.616], [9.97, 1.032, 6.0], [5.452, 10.163, 7.716], [8.366, 7.775, 5.577], [1.469, 1.998, 12.285], [2.732, 6.909, 7.274], [6.668, 0.629, 12.23], [0.962, 0.732, 5.393], [1.694, 10.157, 10.873], [3.848, 1.162, 11.29], [1.983, 4.671, 14.382], [9.45, 2.54, 5.641], [2.49, 1.681, 7.13], [8.19, 8.882, 12.159], [7.912, 9.303, 5.918], [6.725, 9.57, 11.738], [6.53, 9.342, 10.095], [9.066, 6.73, 6.632], [3.125, 5.944, 11.658], [4.341, 6.862, 6.928], [4.889, 5.607, 6.023], [2.394, 0.732, 11.9], [9.337, 5.275, 5.95], [9.735, 3.661, 9.171], [0.191, 8.702, 13.862], [0.046, 7.358, 6.962], [2.592, 2.938, 10.12], [9.171, 4.639, 10.304], [7.828, 9.237, 7.552], [9.87, 9.365, 21.782], [7.324, 5.95, 18.395], [4.222, 7.68, 17.652], [0.483, 0.615, 21.502], [7.202, 7.614, 22.873], [6.05, 2.365, 23.312], [4.611, 2.363, 21.793], [3.242, 9.356, 23.255], [3.039, 3.72, 15.186], [0.798, 5.865, 23.318], [5.383, 3.519, 13.834], [6.051, 5.868, 23.312], [1.58, 4.024, 17.944], [4.442, 6.077, 15.44], [7.202, 4.115, 22.878], [3.241, 5.859, 23.266], [9.413, 7.37, 17.451], [0.484, 4.113, 21.506], [9.868, 2.365, 21.785], [3.201, 0.577, 19.076], [3.205, 0.613, 21.307], [5.731, 4.113, 21.496], [3.242, 2.355, 23.271], [1.665, 7.425, 17.56], [9.869, 5.865, 21.781], [1.543, 1.33, 18.092], [0.799, 2.362, 23.322], [2.026, 5.903, 19.498], [5.696, 8.679, 12.609], [9.847, 5.988, 19.657], [6.51, 7.495, 16.509], [0.476, 5.839, 17.966], [8.234, 6.103, 16.247], [1.943, 9.324, 15.791], [8.161, 0.984, 16.418], [5.732, 7.611, 21.487], [4.613, 5.861, 21.792], [3.208, 7.601, 21.306], [8.489, 2.368, 23.25], [2.868, 7.45, 15.867], [9.747, 2.23, 16.34], [6.99, 9.895, 15.783], [1.95, 7.61, 22.892], [1.949, 4.11, 22.898], [8.458, 4.115, 21.293], [4.013, 2.37, 19.629], [8.444, 7.386, 19.172], [8.458, 0.619, 21.293], [7.199, 0.615, 22.876], [4.726, 0.998, 14.488], [1.052, 2.693, 16.495], [8.49, 9.365, 23.243], [5.669, 9.381, 17.259], [2.633, 7.604, 13.914], [7.676, 0.101, 19.439], [3.206, 4.102, 21.314], [0.8, 9.362, 23.319], [4.615, 9.361, 21.784], [7.342, 1.954, 14.88], [1.951, 0.611, 22.894], [10.178, 1.033, 13.851], [0.486, 7.615, 21.498], [3.251, 4.259, 19.123], [6.051, 9.365, 23.306], [8.49, 5.869, 23.245], [9.424, 9.28, 19.666], [8.46, 7.613, 21.29], [6.584, 0.741, 17.901], [4.566, 5.862, 19.573], [5.729, 0.615, 21.491], [5.504, 6.008, 17.626], [2.923, 7.712, 19.223], [2.322, 5.148, 12.863], [8.256, 7.249, 14.473], [6.326, 8.301, 14.491], [1.847, 9.458, 19.29], [0.494, 10.217, 14.928], [4.401, 4.295, 17.448], [9.756, 4.932, 16.637], [9.319, 7.742, 12.957], [6.957, 8.832, 18.851], [4.874, 4.317, 15.392], [0.236, 10.118, 18.16], [4.458, 8.944, 15.435], [4.394, 9.45, 19.625], [9.552, 3.242, 12.466], [7.251, 4.424, 12.175], [3.438, 0.105, 15.388], [1.606, 5.83, 15.441], [9.048, 0.965, 18.422], [6.107, 1.812, 13.639], [4.009, 0.246, 17.202], [1.848, 1.18, 15.392], [2.551, 10.254, 13.215], [1.925, 8.501, 12.655]]}, "run_times": ["melt and quench of 2 cells with the learned potential PET-MAD, 64 runs (167 atoms): 2,274 to 6,223 s each on 4 vCPUs (AMD EPYC, Intel Xeon).", "r²SCAN relaxation, 128 runs (167 atoms): 106 to 886 s each on 16 vCPUs (AMD EPYC, Intel Xeon).", "HSE06 single point, 4 runs (167 atoms): 436 to 831 s each on 16 vCPUs (AMD EPYC, Intel Xeon)."]}